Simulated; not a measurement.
{"title": "A matched pair for the selective deposition of HfO₂: Hf(NEtMe)₄, with BuSH as the inhibitor, on Cu(111) and on SiO₂", "precursor": "Hf(NEtMe)₄ [tetrakis(ethylmethylamido)hafnium]", "inhibitor": "BuSH [butanethiol]", "co-reactant": "H₂O [water]", "series": ["Selective deposition: each precursor, after BuSH [butanethiol], on two surfaces. The first is bare Cu(111), and the second is amorphous SiO₂ with 4.1 OH per nm²", "Selective deposition: Hf(NEtMe)₄ [tetrakis(ethylmethylamido)hafnium], after each inhibitor, on two surfaces. The first is bare Cu(111), and the second is amorphous SiO₂ with 4.1 OH per nm²"], "method": "Plane-wave PAW DFT, on periodic slabs. Learned potentials quenched any glass and proposed the poses and paths, and r²SCAN+rVV10 refined the lowest, so it gives the structures, bond lengths and charges. The other functionals' energies are single points on those structures, with hybrids only where the slab has a gap. A lower pose or path may exist, and only a few sorts of first reaction were searched. On a layer those were up to three sorts at what is left of the surface, and one attack on the inhibitor.", "known_errors": "Such calculations failed our test of whether they predict a measured selectivity. A kinetic rule, which we fixed beforehand, turned their energies into a call of growth on one surface, on the other, or with no selectivity. It was right for 22 of 50 published cases (44%), where always saying “no selectivity” is right for 25. Of the 25 selective cases it got 6 and had 3 backwards, and it called 9 of the other 25 selective. Where all the functionals agreed it was right for 19 of 38. On 24 further cases it got 11, as does that same guess. This tests the slabs, the energies and that rule together, and says nothing of any one energy's accuracy. The simpler comparisons of rates that are given here weren't tested themselves, and neither they nor the methods' agreement should be read as a forecast of whether or where a film grows. Each surface is one small, ideal patch, which is taken to stay as it is. A rate is that of the most reactive site that was found, however scarce, so a face with few such sites can seem as reactive as one with many. Steps, grain boundaries, dirt, later reactions, the precursor's decomposition in the gas and the growth of nuclei are left out, so a ratio of first steps' rates isn't a film's selectivity. This method's transition states missed our check against measurements: r²SCAN+rVV10 put 18 of 19, mostly of small molecules on silicon and metals, lower against the gas than experiments do, and was off by 0.38 eV on average (76% of their mean size, or 3.7 decades in a rate at 250 °C), and rev-vdW-DF2 by 0.30 eV (59%). A second check judged r²SCAN+rVV10's mean errors by pass marks that we fixed beforehand. Its measurements are mostly of small molecules, and its desorptions mostly of weakly bound ones, near 200 K. The 55 free-energy barriers to desorption from metals were 22% off, mostly too high, which passes, but is no better than guessing one value for all (rev-vdW-DF2 was 30% off, mostly too low, and misses). Without Au and Ag r²SCAN+rVV10's error is 32%, which would miss. The 31 on bare oxides and graphite were 18% off, which passes (rev-vdW-DF2 was 29% off, and misses). The 20 prefactors of desorption were 1.5 decades off, mostly too high, which only just passes, but is no better than guessing one value for all. The 16 free-energy barriers to a first reaction on metals were 26% off, mostly too low, which misses (rev-vdW-DF2 was 26% off, mostly too low, and misses). The 14 free-energy barriers to a layer's decomposition on metals were 51% off, mostly too high, which misses, and is no better than guessing one value for all (rev-vdW-DF2 was 50% off, and misses). The worst was four times too high, in a perfect layer that left its fragments no free site, and 3 more layers gave no value. The 10 chances that a precursor reacts at a collision were 4.2 decades off, too high in 8, which misses, and is no better than guessing one value for all (rev-vdW-DF2 was 4.0 decades off, too high in 8, and misses). About half of those references are our estimates from the dose that saturates a face, whereas the calculation is for its best site. The 12 chances that H₂ or CH₄ reacts at a collision with a metal were 1.6 decades off, too high in 12, which passes (rev-vdW-DF2 was 1.0 decades off, too high in 10, and passes). The 43 full layers' densities were 27% off, which misses. On metals the outcome was right for 42 of 43 molecules that react on heating, and 18 of 27 that leave whole, which misses. Another 5 of its slowest cases hadn't ended. No rate was checked for a precursor of Mo, Ru or Hf, on a native oxide, or for any precursor on a layer. The SiO₂ slab isn't in its lowest form. The values here count from the slab as it was prepared, unless they say otherwise.", "definitions": "Energies are electronic ones, in eV, with no zero-point term. A binding energy, a top and a reaction energy count from the surface and the molecule apart, and are negative where they lie lower. A reaction's top is its highest saddle, or what stands in for one, and its products may lie higher still. Its barrier is that top above the whole molecule's bound state, as it's given. No barrier was searched between that state and the gas or a path's start, so the desorption barrier is taken as the binding's size. A reaction's values are those of the site where its path was followed, and its product may lie lower at another. A table of the fastest reaction's rates takes each method's own fastest at each temperature. But on a layer each reaction's way in from the gas was followed too, and gives the top where it's the harder step. A layer's loss counts from the intact layer, with any co-reactant apart. It's that of one of the better-held molecules, so a weaker one may go sooner, and the last ones later. A method that has no value for it is given r²SCAN+rVV10's in the fates. Those and the uptakes are a freshly dosed layer's, before any co-reactant. A star marks what is bound to the surface, and ·H a molecule or ligand that has taken up a hydrogen.", "rates": {"about": "Rates are by transition-state theory, from each named method's energies on r²SCAN+rVV10's structures, with a value for each temperature. The spread is the range of the methods' logarithms. rev-vdW-DF2 and optB88-vdW are close kin, so their agreement shows little. Gases are ideal, with their translation, rigid rotation, symmetry number and spin. Calculated vibrations are r²SCAN+rVV10's harmonic ones, of the whole molecule and of the surface's light atoms that it engages. A small imaginary one counts as real, and any under 50 cm⁻¹ is raised to that. Estimated vibrations come from a rule of ours, which turns a gas's rigid motions into soft vibrations and is fitted to calculated ones, so their prefactors are only typical ones. On 919 calculated states, most of them outside that fit, it misses the free energy's thermal part by 12% on average (about 13-fold in a rate at 280 °C), and by far more with bulky ligands, so it's shifted to match a like calculated state where there is one. For a bulky precursor that is bonded or reacting on an insulator's layer, that shift instead comes from fits of ours to how tightly its structure is held, made on about 4,000 calculated states. With each face left out in turn, they miss those states' thermal part by 5% on average (about threefold in a rate at 250 °C). They're less sure in the most crowded states, and at a top that is no saddle. On a conductor's layer the same fits are used, and are less sure, since they were made on insulators. They're corrected there by half of their mean miss on the clean face, for that precursor or else for others. Every site is taken to cover 0.2 nm², to match the calculated one, to ignore its neighbours and to trap each molecule that strikes it while it's empty. Desorption follows from that by detailed balance. “At once” marks a constant over kT/h, about 10¹³ s⁻¹, where this theory fails and no spread is given. A reaction's rate is how fast an unreacted site is converted for good, if that were its only reaction. A product can fall back until its by-product leaves, or until a further step uses it up, which is assumed to take a second. Only the time that a site spends unreacted is counted, so a rate can exceed that step's. A reaction with no barrier, whose product lies below the bound molecule, is taken straight from the gas, with no wait as that molecule, so its rate is an upper limit. A layer's group that leaves as a molecule counts as lost only once it's in the gas. An H atom that splits off an arriving molecule on a metal is assumed not to return. The rate includes the wait for a molecule, so it can't exceed the collisions, and methods that all reach that limit may still differ on the barrier. Tunnelling, other conformers and a weakly bound molecule's free gliding are left out, so the spread isn't the whole error. These are single steps on an ideal face, and not rates of growth.", "celsius": [150, 250, 350], "pressures_Pa": {"precursor": 10, "inhibitor": 100, "co-reactant": 100}}, "surfaces": {"Cu(111)": {"is": "bare Cu(111)", "work_function_eV": {"r²SCAN+rVV10": 4.94}}, "SiO₂": {"is": "amorphous SiO₂ with 4.1 OH per nm²", "note": "This is one patch of 1.5 nm² of one glass, whose sites differ from each other and from other patches'. It has strained small rings, and hollows about 5 Å deep.", "slab's_band_edges_from_the_vacuum_eV": {"r²SCAN+rVV10": {"highest_filled": -8.15, "lowest_empty": -1.93}, "HSE06-D3(BJ)": {"highest_filled": -9.09, "lowest_empty": -1.75}}}}, "precursor_on_the_clean_surfaces": {"Cu(111)": {"cell": "1.48 nm², 108 atoms before the gas, 3×3 k-points and 510 eV", "whole_molecule": {"held_by": "3 bonds between its Hf and the face's Cu and 2 bonds between its N and the face's Cu", "shortest_distances_Å": {"its Hf to the face's Cu": 3.02, "its N to the face's Cu": 2.22}, "its_most_stretched_bond": "Hf–N, by 4%", "bader_charge_of_the_bound_molecule_e": 0.11, "binding_energy_eV": {"r²SCAN+rVV10": -1.93, "rev-vdW-DF2": -1.32, "optB88-vdW": -1.54, "spread": "0.61 eV (32%)"}, "vibrations": "calculated", "desorption": {"log10_prefactor_per_second_at_250_C": 21.7, "log10_rate_constant_per_second": {"r²SCAN+rVV10": [-0.3, 3.9, 6.7], "rev-vdW-DF2": [6.9, 9.7, 11.6], "optB88-vdW": [4.3, 7.7, 9.9], "spread": [7.2, 5.8, 4.9]}}}, "fastest_reaction_by_r²SCAN+rVV10_at_250_C": {"equation": "Hf(NEtMe)₄ → C₁₂H₃₁HfN₄* + H*, by C–H scission", "doubts": ["Some of these results are doubtful; see the notes after them."], "sort": "scission of one of its C–H bonds", "lengths_at_its_top_Å": {"C–H, parting": 1.64}, "bader_charge_of_the_gas's_atoms_at_its_end_e": 0.3, "reaction_energy_eV": {"r²SCAN+rVV10": -1.64, "rev-vdW-DF2": -1.05, "optB88-vdW": -1.23, "spread": "0.59 eV (36%)"}, "vibrations": "calculated and estimated", "log10_prefactor_per_second_at_250_C": 13.6, "notes_on_the_results": {"doubts": ["By r²SCAN+rVV10 at 250 °C its H could return within a second, so its rate holds only if that H is carried off."]}}, "other_reactions": [{"equation": "Hf(NEtMe)₄ → Hf(NEtMe)₃* + NEtMe*", "doubts": ["Some of these results are doubtful; see the notes after them."], "r²SCAN+rVV10": {"reaction_energy_eV": -2.09}, "notes_on_the_results": {"doubts": ["At 250 °C its product mostly falls back.", "Its reaction energy is that of a lower form of the product, to which no way was calculated."]}}]}, "SiO₂": {"cell": "1.45 nm², 101 atoms before the gas, 1×1 k-points and 540 eV", "whole_molecule": {"held_by": "1 bond between its N and the face's Si, 1 bond between its Hf and the face's O and 1 hydrogen bond between its N and the face's H", "shortest_distances_Å": {"its N to the face's Si": 1.88, "its Hf to the face's O": 2.26, "its N to the face's H": 1.71}, "its_most_stretched_bond": "Hf–N, by 10%", "bader_charge_of_the_bound_molecule_e": 0.15, "binding_energy_eV": {"r²SCAN+rVV10": -1.71, "rev-vdW-DF2": -1.52, "optB88-vdW": -1.96, "HSE06-D3(BJ)": -1.72, "ωB97M-V": -1.78, "spread": "0.44 eV (26%)"}, "vibrations": "calculated", "desorption": {"log10_prefactor_per_second_at_250_C": 22.7, "log10_rate_constant_per_second": {"r²SCAN+rVV10": [4.2, 7.7, 10.1], "rev-vdW-DF2": [6.4, 9.5, 11.6], "optB88-vdW": [1.2, 5.3, 8.1], "HSE06-D3(BJ)": [4.0, 7.6, 10.0], "ωB97M-V": [3.2, 7.0, 9.5], "spread": [5.2, 4.2, 3.5]}}}, "fastest_reaction_by_r²SCAN+rVV10_at_250_C": {"equation": "O–H* + Hf(NEtMe)₄ → O–Hf(NEtMe)₃* + HNEtMe, with further changes of bonds", "doubts": ["Some of these results are doubtful; see the notes after them."], "sort": "exchange of its NEtMe with the face's O–H", "reaction_energy_with_the_by_product_in_the_gas_eV": {"r²SCAN+rVV10": -2.05, "rev-vdW-DF2": -2.0, "optB88-vdW": -2.23, "HSE06-D3(BJ)": -2.17, "ωB97M-V": -2.01, "spread": "0.23 eV (11%)"}, "desorption_barrier_of_the_by_product_eV": {"r²SCAN+rVV10": 1.4, "rev-vdW-DF2": 1.27, "optB88-vdW": 1.49, "HSE06-D3(BJ)": 1.35, "ωB97M-V": 1.51, "spread": "0.24 eV (17%)"}, "vibrations": "calculated", "notes_on_the_results": {"doubts": ["No barrier was found on the path to its product, so its rate is an upper limit.", "Bonds other than its own changed too, and the energies include that."]}}}}, "inhibitor_on_the_clean_surfaces": {"Cu(111)": {"cell": "0.88 nm², 64 atoms before the gas, 4×4 k-points and 510 eV", "whole_molecule": {"held_by": "1 bond between its S and the face's Cu", "shortest_distances_Å": {"its S to the face's Cu": 2.34}, "bader_charge_of_the_bound_molecule_e": 0.05, "binding_energy_eV": {"r²SCAN+rVV10": -1.14, "rev-vdW-DF2": -0.9, "optB88-vdW": -1.0, "spread": "0.24 eV (21%)"}, "vibrations": "calculated", "desorption": {"log10_prefactor_per_second_at_250_C": 17.3, "log10_rate_constant_per_second": {"r²SCAN+rVV10": [4.6, 7.0, 8.7], "rev-vdW-DF2": [7.4, 9.3, 10.6], "optB88-vdW": [6.3, 8.4, 9.9], "spread": [2.8, 2.3, 1.9]}}}, "fastest_reaction_by_r²SCAN+rVV10_at_250_C": {"equation": "BuSH → SBu* + H*, by S–H scission", "doubts": ["Some of these results are doubtful; see the notes after them."], "sort": "scission of its S–H bond", "lengths_at_its_top_Å": {"S–H, parting": 1.67}, "bader_charge_of_the_gas's_atoms_at_its_end_e": -0.68, "vibrations": "calculated", "log10_prefactor_per_second_at_250_C": 13.1, "notes_on_the_results": {"doubts": ["Its reaction energy is that of a lower form of the product, to which no way was calculated."]}}, "other_reactions": [{"equation": "BuSH → SH* + C₄H₉*", "doubts": ["Some of these results are doubtful; see the notes after them."], "notes_on_the_results": {"doubts": ["At 250 °C its product mostly falls back.", "Its reaction energy is that of a lower form of the product, to which no way was calculated."]}}]}, "SiO₂": {"cell": "1.45 nm², 101 atoms before the gas, 1×1 k-points and 540 eV", "whole_molecule": {"held_by": "2 hydrogen bonds between its S and the face's H", "shortest_distances_Å": {"its S to the face's H": 2.17}, "bader_charge_of_the_bound_molecule_e": 0.09, "binding_energy_eV": {"r²SCAN+rVV10": -0.94, "rev-vdW-DF2": -0.9, "optB88-vdW": -1.14, "HSE06-D3(BJ)": -1.03, "ωB97M-V": -0.94, "spread": "0.24 eV (26%)"}, "vibrations": "calculated", "desorption": {"log10_prefactor_per_second_at_250_C": 17.4, "log10_rate_constant_per_second": {"r²SCAN+rVV10": [7.6, 9.5, 10.8], "rev-vdW-DF2": [8.1, 9.9, 11.1], "optB88-vdW": [5.2, 7.5, 9.1], "HSE06-D3(BJ)": [6.5, 8.6, 10.0], "ωB97M-V": [7.6, 9.5, 10.8], "spread": [2.9, 2.4, 2.0]}}}, "fastest_reaction_by_r²SCAN+rVV10_at_250_C": {"equation": "OH* + BuSH → SBu* + H₂O", "sort": "condensation of its S–H with the face's O–H group", "lengths_at_its_top_Å": {"S–H, parting": 1.68, "Si–O, parting": 1.74, "H–O, forming": 1.16, "Si–S, forming": 2.47}, "desorption_barrier_of_the_by_product_eV": {"r²SCAN+rVV10": 0.2, "rev-vdW-DF2": 0.06, "optB88-vdW": 0.13, "HSE06-D3(BJ)": 0.06, "ωB97M-V": 0.17, "spread": "0.14 eV (70%)"}, "vibrations": "calculated", "log10_prefactor_per_second_at_250_C": 11.9}, "other_reactions": [{"equation": "BuSH → SBu* + H*, by S–H scission, opening one of the face's Si–O bonds", "notes_on_the_results": {"doubts": ["At 250 °C its product mostly falls back.", "A path with a saddle 0.12 eV lower was passed over, for its poorer product or its other stages."]}}]}}, "inhibitor_layers": {"Cu(111)": {"form": "a layer of C₄H₉S from BuSH, held by S–Cu bonds (BuSH → C₄H₉S* + ½ H₂)", "molecules_in_the_cell": 9, "molecules_per_nm2": 6.1, "height_Å": 7.9, "bonds_to_the_face": {"S–Cu": {"for_each_molecule": 3.0, "mean_Å": 2.31}}, "share_of_the_face_hidden_from_above": 0.97, "widest_opening_from_above_Å": 0.4, "widest_opening_with_one_missing_Å": 2.2, "energy_of_adding_the_first_eV": {"r²SCAN+rVV10": -1.59, "rev-vdW-DF2": -1.2, "optB88-vdW": -1.23, "spread": "0.39 eV (25%)"}, "loss_by_heat": {"equation": "C₄H₉S* → C₄H₉* + S*", "doubts": ["Some of these results are doubtful; see the notes after them."], "reaction_energy_eV": {"r²SCAN+rVV10": 1.39, "rev-vdW-DF2": 1.29, "optB88-vdW": 1.25, "spread": "0.14 eV (10%)"}, "vibrations": "calculated and estimated", "log10_rate_of_crossing_its_top_per_molecule_per_second": {"r²SCAN+rVV10": [-5.1, -1.6, 0.7], "rev-vdW-DF2": [-3.7, -0.5, 1.7], "optB88-vdW": [-3.4, -0.3, 1.9], "spread": [1.7, 1.3, 1.2]}, "notes_on_the_results": {"doubts": ["By r²SCAN+rVV10 at 250 °C its product mostly falls back, so its rate of crossing is an upper limit on its decomposing by this path.", "In C₄H₉S* → C₄H₉* + S* nothing was followed to the gas. Its products lie where the path ended, which may be far above their lowest places. So the molecule may decompose nearly as fast as it crosses that top."]}}, "loss_by_H₂O": {"equation": "C₄H₉S* + H₂O → BuSH + OH*", "doubts": ["Some of these results are doubtful; see the notes after them."], "reaction_energy_with_the_by_product_in_the_gas_eV": {"r²SCAN+rVV10": 1.75, "rev-vdW-DF2": 1.65, "optB88-vdW": 1.76, "spread": "0.11 eV (6%)"}, "the_same_with_the_product_settled_to_a_lower_form_which_the_rates_do_not_use_eV": {"r²SCAN+rVV10": 1.51, "rev-vdW-DF2": 1.42, "optB88-vdW": 1.52, "spread": "0.10 eV (7%)"}, "vibrations": "calculated", "notes_on_the_results": {"doubts": ["A stretch of its way has no located saddle, and a higher one may lie there.", "This is of H₂O's binding. No bound state of the whole molecule was found."]}}}, "SiO₂": {"form": "a layer of C₄H₉S from BuSH, held by S–Si bonds, in place of some of the face's OH (BuSH + OH* → C₄H₉S* + H₂O)", "molecules_in_the_cell": 5, "molecules_per_nm2": 3.4, "height_Å": 3.5, "bonds_to_the_face": {"S–Si": {"for_each_molecule": 1.0, "mean_Å": 2.11}}, "share_of_the_face_hidden_from_above": 0.94, "widest_opening_from_above_Å": 1.6, "widest_opening_with_one_missing_Å": 2.4, "face's_protons_left_in_the_cell": {"O–H": 1}, "energy_of_adding_the_first_eV": {"r²SCAN+rVV10": 0.24, "rev-vdW-DF2": 0.19, "optB88-vdW": 0.06, "HSE06-D3(BJ)": 0.06, "ωB97M-V": 0.2, "spread": "0.18 eV (75%)"}, "notes_on_the_results": {"doubts": ["By r²SCAN+rVV10 this form wouldn't be taken up in 100 s at 100 Pa and then stay for a second, between 100 and 300 °C, so the layer may not form.", "At 200 °C, with the inhibitor at 100 Pa and what it gives off at 0.1 Pa, this layer's free energy is about 1.7 eV a cell above that of the clean face, by r²SCAN+rVV10 and a lone molecule's thermal terms. So it would fill only with more of the inhibitor, or less of that gas."]}}}, "precursor_on_a_full_layer": {"Cu(111)": {"note": "These take the layer as given, though r²SCAN+rVV10 doesn't show it to stay at 350 °C.", "cell": "1.48 nm², with 234 atoms in the slab and its layer, 2×2 k-points and a cutoff of 510 eV", "whole_molecule": {"held_by": "no bond or hydrogen bond, going by distances", "shortest_distances_Å": {"its H to an inhibitor's H": 2.29}, "height_of_its_Hf_above_the_undisturbed_layer's_highest_heavy_atom_Å": 4.6, "bader_charge_of_the_bound_molecule_e": 0.0, "binding_energy_eV": {"r²SCAN+rVV10": -0.58, "rev-vdW-DF2": -0.53, "optB88-vdW": -0.84, "spread": "0.31 eV (53%)"}, "vibrations": "estimated", "desorption": {"log10_rate_constant_per_second": {"r²SCAN+rVV10": ["at once", "at once", "at once"], "rev-vdW-DF2": ["at once", "at once", "at once"], "optB88-vdW": [11.8, "at once", "at once"]}}}}, "SiO₂": "It wasn't calculated, since this layer isn't shown to stay at any of these temperatures, by any of the methods."}, "precursor_on_a_layer_with_one_molecule_missing": {"Cu(111)": {"note": "These take the layer as given, though r²SCAN+rVV10 doesn't show it to stay at 350 °C.", "cell": "1.48 nm², with 220 atoms in the slab and its layer, 2×2 k-points and a cutoff of 510 eV", "whole_molecule": {"held_by": "no bond or hydrogen bond, going by distances", "shortest_distances_Å": {"its H to an inhibitor's H": 2.13}, "height_of_its_Hf_above_the_undisturbed_layer's_highest_heavy_atom_Å": 3.8, "bader_charge_of_the_bound_molecule_e": 0.01, "binding_energy_eV": {"r²SCAN+rVV10": -0.68, "rev-vdW-DF2": -0.58, "optB88-vdW": -0.93, "spread": "0.35 eV (51%)"}, "vibrations": "estimated", "desorption": {"log10_rate_constant_per_second": {"r²SCAN+rVV10": ["at once", "at once", "at once"], "rev-vdW-DF2": ["at once", "at once", "at once"], "optB88-vdW": [10.7, 12.5, "at once"]}}}, "fastest_reaction_by_r²SCAN+rVV10_at_250_C": {"equation": "Hf(NEtMe)₄ → C₁₂H₃₁HfN₄* + H*, by C–H scission", "doubts": ["Some of these results are doubtful; see the notes after them."], "sort": "scission of one of its C–H bonds", "lengths_at_its_top_Å": {"C–H, parting": 1.72}, "vibrations": "estimated", "log10_prefactor_per_second_at_250_C": 12.1, "notes_on_the_results": {"doubts": ["By r²SCAN+rVV10 at 250 °C its H could return within a second, so its rate holds only if that H is carried off.", "Its saddle wasn't followed down to the reactants and the products.", "The search drew one of the face's own Cu atoms 2.3 Å up in the products, and the energies include that. No barrier to that was calculated."]}}, "other_reactions": [{"equation": "[C₄H₉S]* + Hf(NEtMe)₄ → NEtMe* + [C₄H₉S]Hf(NEtMe)₃*, where the inhibitor's group is in square brackets", "doubts": ["Its way in between the inhibitors wasn't followed all the way from the gas, and may have a higher point.", "Some of these results are doubtful; see the notes after them."], "notes_on_the_results": {"doubts": ["At 250 °C its product mostly falls back.", "Its saddle wasn't followed down to the reactants and the products.", "Its product is a neutral CuHfC₁₆H₄₁N₄S with no bond to the face or the layer, which could desorb. That wasn't calculated, so its rate isn't that of anything's staying, and leaves out any escape before that product falls back.", "The search drew one of the face's own Cu atoms 8.4 Å up, and the energies include that. No barrier to that was calculated.", "The search drew one of the face's own Cu atoms 8.4 Å up in the products, and the energies include that. No barrier to that was calculated."]}}]}, "SiO₂": "It wasn't calculated, since this layer isn't shown to stay at any of these temperatures, by any of the methods."}, "comparison": {"about": "These are calculated steps on ideal slabs, and no forecast of whether or where a film grows, even where the methods agree. A rule that we built on such steps called 22 of 50 published cases of selective deposition rightly (44%), where always saying “no selectivity” gets 25. What follows comes from the same states as the rates above. The precursor's uptake is how often an empty site gains it for at least a second. Where the bound molecule stays that long, every collision is assumed to count, less any that a calculated saddle before that state turns back. Otherwise it's the collisions times the chance of its likeliest reaction that leaves its central atom there. It has a range where a product can fall back or carry that atom off, or where the whole molecule, if it ignored its neighbours, would fill most sites but leaves within a second, as the further step that uses that state up takes a second or no time. Where r²SCAN+rVV10 has a by-product leave within that second, its calculated exit is the further step, and gives no range. By our own criterion the inhibitor stays where a lone molecule takes the layer's form within 100 s at 100 Pa, and then can't return to the gas within a second. A form that loses an H to a metal, or an acidic one to a bare metallic nitride's N or a metal's adsorbed O (whose hop to the metal is assumed), stays instead unless it's over 0.2 eV uphill in free energy, with that H adsorbed or gone as H₂ at 0.1 Pa, and always where we lack the H's energy. The layer is then taken to be complete, unless heat removes one of its molecules, or takes one over the top of a scission on a metal (other than a β hydrogen's), within a second, which may only thin it, and the precursor then has no rate. Nor has it where a form that wouldn't last crosses such a top, or loses one of two fragments other than H, sooner than it returns to the gas. Otherwise, where no form stays the surface is taken to be clean, though a few molecules may still break there, and where only another form does, whose layer wasn't calculated, the precursor has no rate. A layer is full by our own cut-off on what a further molecule gains, and a missing molecule's site is as it was before the inhibitor came. Further bonds, cross-links and reactions of a molecule's leftover ligands are left out, and only a few sorts of loss were searched. A form that has given off a by-product is assumed not to return, though on a hydroxylated oxide it might, by taking a neighbouring OH's proton.", "the_inhibitor's_fate": {"Cu(111)": {"r²SCAN+rVV10": ["stays", "stays", "may decompose"], "rev-vdW-DF2": ["stays", "stays", "may decompose"], "optB88-vdW": ["stays", "stays", "thins or decomposes"]}, "SiO₂": {"r²SCAN+rVV10": ["reacts too slowly to stay", "reacts too slowly to stay", "reacts too slowly to stay"], "rev-vdW-DF2": ["reacts too slowly to stay", "reacts too slowly to stay", "reacts too slowly to stay"], "optB88-vdW": ["reacts too slowly to stay", "reacts too slowly to stay", "reacts too slowly to stay"], "HSE06-D3(BJ)": ["reacts too slowly to stay", "reacts too slowly to stay", "reacts too slowly to stay"], "ωB97M-V": ["reacts too slowly to stay", "reacts too slowly to stay", "reacts too slowly to stay"]}}, "log10_of_the_precursor's_uptake_on_Cu(111)_over_that_on_SiO₂": {"without the inhibitor": {"r²SCAN+rVV10": [0.0, 0.0, 0.0], "rev-vdW-DF2": [0.0, -0.4, -1.5], "optB88-vdW": [0.0, 0.0, -0.3], "spread": [0.0, 0.4, 1.5]}}, "at_250_C": {"the inhibitor": "By r²SCAN+rVV10, on Cu(111) the inhibitor stays, and on SiO₂ it reacts too slowly to stay. On Cu(111) heat breaks up a better-held molecule of the layer in very roughly 10^2 s (C₄H₉S* → C₄H₉* + S*, +1.4 eV), though its fragments lie so high, where its path ended, that they would nearly always rejoin. What that leaves can differ from the calculated gap.", "without the inhibitor": "By r²SCAN+rVV10, on Cu(111) the precursor is taken up by reacting (Hf(NEtMe)₄ → C₁₂H₃₁HfN₄* + H*, by C–H scission), at about 10^4 s⁻¹. On Cu(111) that holds only if the H that it loses doesn't return. On SiO₂ the precursor is taken up by reacting (O–H* + Hf(NEtMe)₄ → O–Hf(NEtMe)₃* + HNEtMe, with further changes of bonds), at about 10^4 s⁻¹. On SiO₂ DFT didn't search for a barrier on the way to that path's start, so the rate may be too high. Its calculated uptake is within tenfold on the two by all 3 methods. It's over 1 s⁻¹ on both by all 3 methods."}}, "run_times": {"about": "Measured hours of all the calculations that this pair draws on, most of which other records share. A card is a GPU.", "programs": ["dft", "dft", "PET-MAD-S 1.6.0", "dft-python", "simple-dftd3 1.7"], "r²SCAN+rVV10": {"core_hours": 2327.59}, "rev-vdW-DF2": {"core_hours": 314.02}, "optB88-vdW": {"core_hours": 309.77}, "HSE06-D3(BJ)": {"core_hours": 1.18, "card_hours": 0.1}, "ωB97M-V": {"core_hours": 5.62, "card_hours": 0.18}, "searches, and other runs": {"core_hours": 1064.26, "card_hours": 0.26}}}